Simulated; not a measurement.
{"formula": "NaInBr4", "space_group": "P2_12_12_1", "property": "piezoelectric response", "method": {"name": "r²SCAN+rVV10, from the Berry phases and stresses of strained cells, the Born charges and the vibrations at Γ, at 0 K, with the response to a field in r²SCAN", "program": "dft", "known_error": "In our tests of r²SCAN on three crystals like wurtzite, d₃₃ was 2 to 20% from the measured one, and a soft crystal's coefficients, or those whose electrons' and atoms' parts largely cancel, can be much further off."}, "notes": ["The coefficients are the independent ones of one domain, in Voigt's notation, with x along a and y in the plane of a and b. e is for a held strain, and d for a free crystal. Both change sign in the inverted crystal.", "The remaining notes are on the crystal's structure and ground state.", "The gap of a halide in r²SCAN+rVV10 is typically 25 to 35% too narrow, by our tests."], "caution": "Some of these results are doubtful; see the notes after them.", "values": {"largest_longitudinal_e_C_per_m2": 0.09, "largest_longitudinal_d_pC_per_N": null, "largest_shear_d_pC_per_N": null, "size_of_hydrostatic_d_pC_per_N": 0.0, "largest_longitudinal_g_mV_m_per_N": 115, "largest_thickness_coupling_k2_percent": 0.6, "largest_shear_thickness_coupling_k2_percent": null, "largest_clamped_film_e31f_C_per_m2": 0.17, "largest_harvesting_figure_GPa": 0.45, "e_C_per_m2": {"e14": -0.06, "e25": -0.02, "e36": -0.16}, "d_pC_per_N": null, "elastic_constants_GPa": {"C11": 28.0, "C12": 10.5, "C13": 9.5, "C22": 22.7, "C23": 9.4, "C33": 19.3, "C44": 6.7, "C55": 6.6, "C66": 6.3}}, "structure": {"cell": {"a": 6.72, "b": 10.336, "c": 10.827}, "sites": [["Na", "4a", 0.0565, 0.0328, 0.145], ["In", "4a", 0.0289, 0.7431, 0.7867], ["Br", "4a", 0.1478, 0.5491, 0.9069], ["Br", "4a", 0.1527, 0.7529, 0.2086], ["Br", "4a", 0.1772, 0.9458, 0.8835], ["Br", "4a", 0.1876, 0.7427, 0.576]], "relaxed_in": "r²SCAN+rVV10", "starting_structure": "a measured one from the Crystallography Open Database"}, "ground_state": {"method": "r²SCAN+rVV10", "program": "dft", "energy_above_hull_meV_per_atom": 35, "magnetic_order": "none"}, "notes_on_the_results": {"notes": ["Strain coefficients, for a free crystal, as calculated but too unsure to count: d₁₄ = −9.0, d₂₅ = −3.1 and d₃₆ = −25.8 pC/N.", "The longitudinal e is largest in size along (x, y, z) = (0.58, 0.58, 0.58), at −0.09 C/m². Of that, +0.01 comes from the electrons with the atoms held, and −0.10 from the atoms' shifts.", "A plate's most nearly longitudinal thickness vibration has a coupling k² of up to 0.6%, with the plate's normal along (x, y, z) = (0.56, 0.56, 0.61). Along it, the static permittivity with the cell held is 7.0, and the stiffness against stretching is 23 GPa. A shear thickness vibration's k² is too unsure to count as a result, since a small error in the forces would change it by more than a quarter.", "In a film that its substrate holds in the plane, the transverse coefficient e₃₁,f, which is the charge on its faces for a stretch in the plane, is up to 0.17 C/m² in size, with the film's normal along (x, y, z) = (0.33, 0.38, 0.87). With that normal, e₃₁,f is +0.17 C/m² for a stretch along (x, y, z) = (0.72, −0.70, 0.03), against −0.06 for one across that. Of the +0.17, +0.01 comes from the electrons with the atoms held, and +0.16 from the atoms' shifts. The harvesting figure e₃₁,f²/ε is up to 0.45 GPa, with the normal along (x, y, z) = (0.32, 0.36, 0.88), where the film's relative permittivity is 7.0.", "The strain coefficients d are too unsure to count one by one, since together they would change by more than a quarter with C₁₁, C₂₂, … C₆₆ each 1 GPa stiffer and the vibrations stiffer by their likely error. Most of that change comes from the vibrations, the lowest of which is at 25 cm⁻¹. So stiffened, the largest longitudinal d would be 5.3 pC/N and the largest shear coefficient would be 18.7 pC/N. A plate's largest voltage coefficient g is less sensitive, and is 115 mV m/N in size, with the field along (x, y, z) = (0.58, 0.58, 0.57). The crystal isn't polar, so an equal pressure on all sides gives no polarisation.", "Those oversensitive figures came out as follows: the shear k² 3.1%, the largest longitudinal d 7.3 pC/N and the largest shear coefficient 25.8 pC/N."]}, "run_times": {"this_property": ["r²SCAN+rVV10 finite-difference Γ-point phonons with their ground state (24 atoms, 16 k-points): 3.4 min on 16 vCPUs (Intel Xeon).", "r²SCAN DFPT permittivity and Born charges with their ground state (24 atoms, 16 k-points, further k-points of its own for the field's response): 29 s on 16 vCPUs (AMD EPYC).", "r²SCAN+rVV10 single point with Berry-phase polarisation, 7 runs (24 atoms, 36 k-points): 11 to 19 s each on 16 vCPUs, summing to 1.8 min.", "Together these used 90 vCPU-minutes."]}}